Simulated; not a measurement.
{"formula": "C6H6CaCl2N2O", "space_group": "Pc", "property": "Seebeck coefficient against doping and temperature", "of": {"carriers": "electrons"}, "method": {"name": "Boltzmann equation at a constant relaxation time, on HSE06's bands with spin–orbit coupling, as our own script fitted them to its levels and r²SCAN's", "program": "The DFT code and BoltzTraP2 26.3.1", "known_error": "In our only tests with gaps over 1 eV in r²SCAN, on three oxides and TiCoSb, whose gaps reach 2.2 eV, it fell short of all 14 measured coefficients, typically by a third."}, "notes": ["BoltzTraP2 interpolated the bands from 126 k-points that symmetry leaves distinct, and misses further points near the edges by about 3 meV.", "Each mass is that of one parabolic band with as many electrons and the same conductivity or Seebeck coefficient.", "While one sign of carrier conducts, the coefficient depends on how the relaxation time changes with energy, and not on its length. The second set of values has scattering in proportion to the density of states, which in doped crystals missed measurements by more, nearly always falling short, and sometimes had the wrong sign.", "The highest power factor is sought among the dopings of 10¹⁷ to 10²¹ per cm³ that give the coefficient the carriers' own sign, and leave the Fermi level within 0.5 eV of the gap.", "Doping only moves the Fermi level in the static crystal's bands, which is crude at 10²¹ per cm³. Phonon drag and polarons are left out, and whether the crystal can be so doped or so heated isn't calculated.", "The remaining notes are on the crystal's structure and ground state.", "The gap in r²SCAN+rVV10 is typically 20 to 30% too narrow, by our tests."], "caution": "Some of these results are doubtful; see the notes after them.", "values": {"net_doping_per_cm3": [1e+18, 1e+19, 1e+20, 1e+21], "seebeck_coefficient_microvolt_per_K": {"300 K": [-622, -424, -229, -50], "600 K": [-686, -488, -290, -99], "900 K": [-719, -521, -322, -125]}, "seebeck_coefficient_with_scattering_by_density_of_states_microvolt_per_K": {"300 K": [-571, -374, -187, -22], "600 K": [-648, -450, -253, -63], "900 K": [-686, -488, -290, -93]}, "seebeck_coefficient_by_axis_microvolt_per_K": {"best conducting": {"300 K": [-624, -426, -230, -42], "600 K": [-683, -485, -286, -95], "900 K": [-717, -519, -320, -124]}, "second": {"300 K": [-633, -435, -241, -69], "600 K": [-700, -501, -304, -109], "900 K": [-727, -529, -330, -128]}, "third": {"300 K": [-566, -368, -170, 6], "600 K": [-631, -433, -235, -51], "900 K": [-676, -478, -280, -90]}}, "conductivity_over_relaxation_time_1e18_per_ohm_m_s": {"300 K": [0.01, 0.1, 0.98, 6.8], "600 K": [0.0074, 0.074, 0.72, 5.4], "900 K": [0.0054, 0.054, 0.53, 4.2]}, "conductivity_over_relaxation_time_by_axis_1e18_per_ohm_m_s": {"best conducting": {"300 K": [0.019, 0.19, 1.8, 12], "600 K": [0.013, 0.13, 1.3, 9.6], "900 K": [0.0098, 0.098, 0.95, 7.5]}, "second": {"300 K": [0.0092, 0.091, 0.9, 7.5], "600 K": [0.0075, 0.075, 0.73, 6.1], "900 K": [0.0058, 0.058, 0.57, 4.7]}, "third": {"300 K": [0.0025, 0.024, 0.21, 0.6], "600 K": [0.0011, 0.011, 0.1, 0.5], "900 K": [0.00066, 0.0066, 0.062, 0.38]}}, "fermi_level_above_the_conduction_band_bottom_eV": {"300 K": [-0.13, -0.06, 0.0, 0.11], "600 K": [-0.31, -0.19, -0.07, 0.09], "900 K": [-0.52, -0.34, -0.15, 0.05]}, "conductivity_mass_in_electron_masses": {"300 K": [2.8, 2.8, 2.9, 4.2], "600 K": [3.8, 3.8, 3.9, 5.2], "900 K": [5.2, 5.2, 5.3, 6.7]}, "seebeck_mass_in_electron_masses": {"300 K": [2.7, 2.7, 2.7, 1.7], "600 K": [2.2, 2.2, 2.2, 1.8], "900 K": [1.9, 1.9, 1.9, 1.6]}, "highest_power_factor_over_relaxation_time_1e10_W_per_m_K2_s": {"300 K": 5.6, "600 K": 7.8, "900 K": 8.1}, "doping_at_that_power_factor_per_cm3": {"300 K": 2e+20, "600 K": 3e+20, "900 K": 4e+20}, "seebeck_coefficient_at_that_power_factor_microvolt_per_K": {"300 K": -176, "600 K": -189, "900 K": -194}, "gap_of_these_bands_eV": 4.77}, "structure": {"cell": {"a": 3.883, "b": 8.152, "c": 14.905, "beta": 98.07}, "sites": [["Ca", "2a", 0.004, 0.073, -0.0036], ["C", "2a", -0.0424, 0.4516, 0.3148], ["C", "2a", 0.0192, 0.2203, 0.7849], ["C", "2a", 0.0512, 0.4973, 0.7328], ["C", "2a", 0.0762, 0.3296, 0.7166], ["C", "2a", 0.152, 0.2593, 0.6295], ["C", "2a", 0.9078, 0.4307, 0.8789], ["O", "2a", 0.0848, 0.1125, 0.6121], ["N", "2a", 0.2874, 0.3566, 0.5717], ["N", "2a", 0.9439, 0.2692, 0.8654], ["H", "2a", 0.0411, 0.0894, 0.7742], ["H", "2a", 0.0942, 0.4123, 0.1823], ["H", "2a", 0.3587, 0.4747, 0.5855], ["H", "2a", 0.3495, 0.304, 0.5141], ["H", "2a", 0.8371, 0.4655, 0.9442], ["H", "2a", 0.9245, 0.3229, 0.3291], ["Cl", "2a", 0.4656, 0.1037, 0.4114], ["Cl", "2a", 0.5446, 0.2603, 0.0727]], "relaxed_in": "r²SCAN+rVV10", "starting_structure": "a measured one from the Crystallography Open Database"}, "ground_state": {"method": "r²SCAN+rVV10", "program": "dft", "energy_above_hull_meV_per_atom": 167, "magnetic_order": "none"}, "notes_on_the_results": {"notes": ["The bands are r²SCAN's, corrected by a fit to HSE06's own levels at 60 k-points. Near the edges the fit misses a point that is left out of it by about 20 meV, on average.", "The bands have a gap of 4.77 eV, against a gap of 3.96 eV in r²SCAN with spin–orbit coupling.", "Within 0.3 eV of their bottom, the conduction bands have minima at the zone-boundary point k = (0.5, 0.5, 0) (one valley). Here k is in the reciprocal axes of the conventional cell. Near the valence band's top the fit misses one of HSE06's own levels by 94 meV. Valleys with a barrier of under 15 meV between them count as one.", "The values without an axis are for grains of all orientations side by side. In so low a symmetry the axes are the conductivity's principal ones, which are found anew at each doping and temperature. It can conduct under 5% as well along the third as it does at best, so the coefficient there is of little use."]}, "run_times": {"this_property": ["r²SCAN single point (36 atoms, 20 k-points): 21 s on 4 vCPUs (AMD EPYC).", "r²SCAN single point (36 atoms, 84 k-points): 21 s on 16 vCPUs (AMD EPYC).", "r²SCAN single point with band energies, 2 runs (36 atoms, 20 k-points): 19 s (bands at 34 k-points) and 37 s (bands at 82 k-points) on 16 vCPUs (AMD EPYC).", "r²SCAN+SOC single point with band energies, 5 runs (36 atoms, 20 k-points): from 36 s (bands at 6 k-points) to 3.3 min (bands at 89 k-points) on 16 vCPUs (Intel Xeon), summing to 7.3 min.", "Gaussian-process model of a hybrid's correction to the bands, 5 runs: 1 to 4 s each on 4 vCPUs (Intel Xeon), summing to 13 s.", "HSE06+SOC single point with band energies, 4 runs (36 atoms, 10 k-points, light settings): from 4.1 min (bands at 12 k-points) to 11 min (bands at 18 k-points) on 32 vCPUs (Intel Xeon), summing to 25 min.", "BoltzTraP2, band interpolation and Boltzmann transport (36 atoms, 46 bands, 126 irreducible k-points): 8 s on 4 vCPUs (Intel Xeon).", "BoltzTraP2, band interpolation and search for valleys (36 atoms, 46 bands, 126 irreducible k-points): 2 s on 4 vCPUs (Intel Xeon).", "Together these used 16 vCPU-hours."]}}